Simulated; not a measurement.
{"formula": "Ca4Al2Si2O11", "space_group": "C2", "property": "point defect", "of": {"defect": "Ti on Al's site"}, "method": {"name": "DD-RSH-CAM supercell at one k-point, with the atoms held where r²SCAN left them after a search in PBEsol, and corrected for its size", "program": "Our DFT code for the hybrid's energies, with VASP 6.6.1 for the search and the defect's orbitals, our DFT code for the band gap and the permittivities, and pydefect 0.10.1 for the correction", "known_error": "Only four levels of V to Ni in semiconductors were checked, which were 0.5 eV from measured ones on average and up to 1.2. Those checks against measurement, and any on this hybrid's levels in the notes, took its energies from VASP, and weren't repeated with our DFT code's, which are used here."}, "notes": ["Charges from +1 to −3 were calculated, in a supercell of 76 atoms whose images lie 10.4 Å apart. There, at one mean-value k-point, away from Γ, VASP relaxed 23 defect structures with PBEsol, and then, with r²SCAN, the best at each charge that the defect held. A relaxation stops, often at its first step in the second functional, once it is predicted to gain under 4 meV more in the first or 8 meV in the second, and that gain is counted. One that runs out of steps may have up to 50 meV left. The size correction (after Kumagai and Oba) uses a static permittivity of 11.6 to 19.1 by axis.", "Where Ti has a partly filled d or f shell, its levels are less sure, since its structures and spins come from semilocal functionals, and a hybrid too can misplace such a shell.", "Each charge's spin was chosen at a k-point that splits degenerate levels, and in PBEsol unless another came close there, so a higher one may be the true one. Only the nearest neighbours are listed, so longer bonds may be left out.", "The remaining notes are on the crystal's structure and ground state.", "The gap in r²SCAN is typically 20 to 30% too narrow, by our tests."], "caution": "Some of these results are doubtful; see the notes after them.", "values": {"host_band_gap_eV": 8.38, "stable_charges": [1, 0, -1, -3], "transition_levels": [{"charges": "+1/0", "above_valence_band_eV": 4.77, "below_conduction_band_eV": 3.61}, {"charges": "0/-1", "above_valence_band_eV": 6.88, "below_conduction_band_eV": 1.5}, {"charges": "-1/-3", "above_valence_band_eV": 7.76, "below_conduction_band_eV": 0.62}]}, "structure": {"cell": {"a": 9.146, "b": 5.206, "c": 9.125, "beta": 109.52}, "sites": [["Ca", "2a", 0, 0, 0], ["Ca", "2b", 0, 0.5685, 0.5], ["Ca", "4c", 0.2382, 0.5061, 0.2215], ["Al", "4c", 0.1277, 0.507, 0.8793], ["Si", "4c", 0.1095, 0.0157, 0.3389], ["O", "2a", 0, 0.5334, 0], ["O", "4c", 0.0163, 0.7931, 0.7535], ["O", "4c", 0.0203, 0.2893, 0.2812], ["O", "4c", 0.1662, 0.9541, 0.5193], ["O", "4c", 0.2249, 0.2251, 0.9906], ["O", "4c", 0.2483, 0.9957, 0.2622]], "relaxed_in": "r²SCAN", "starting_structure": "a calculated one from the Materials Cloud three-dimensional crystals database, as copied in the data set Massive Atomic Diversity"}, "ground_state": {"method": "r²SCAN", "program": "our DFT code", "energy_above_hull_meV_per_atom": 34, "magnetic_order": "none"}, "notes_on_the_results": {"notes": ["VASP then ran DD-RSH-CAM on five of the defect's structures and on the perfect cell, with the atoms held. Those are the states that were stable in r²SCAN or might become so, with any other spin that lay lowest in PBEsol but that neither of the two could hold, and the hybrid hasn't tested any other charge. The valence-band top is the perfect cell's highest level, moved by r²SCAN's step from its k-point to the true top, and the gap of 8.4 eV is DD-RSH-CAM's by our DFT code. DD-RSH-CAM's share of exact exchange falls from 100% at short range to 31% at long range, which is the inverse of the crystal's electronic permittivity, and is half way between at 0.3 Å. Our DFT code then ran each of VASP's DD-RSH-CAM supercells again, with its own PAW files, starting from VASP's spins, and sought no other spin. The hybrid's energies and forces, the potentials for its size corrections and the perfect cell's levels are all our DFT code's. VASP's runs give only the shapes and heights of the defect's orbitals, which decide whether a state counts, and the atoms' shares of the spin.", "As the Fermi level rises through the gap, the defect's charge goes from +1 to 0, then −1, then −3. (+1/0) lies 4.77 eV above the valence-band top and 3.61 eV below the conduction-band bottom. (0/−1) lies 6.88 eV above the valence-band top and 1.50 eV below the conduction-band bottom. (−1/−3) lies 7.76 eV above the valence-band top and 0.62 eV below the conduction-band bottom. It takes more than one electron at once (negative U), and there the charge −2 lies 0.26 eV higher.", "Counting from the valence-band top, the study from r²SCAN's energies, in HSE06's gap of 6.6 eV, has (+1/0) at 4.25 eV; (0/−1) at 5.55 eV; (−1/−2) at 6.11 eV; (−2/−3) at 6.17 eV. That puts (+1/0) 2.32 eV, (0/−1) 1.02 eV, (−1/−2) 0.46 eV and (−2/−3) 0.40 eV below HSE06's conduction-band bottom. That study's figures are by VASP.", "At a charge of +1, it has 6 O at 1.83 to 2.06 Å, where Al had 6 O at 1.84 to 1.98 Å. At a charge of 0, with one unpaired electron and 97% of the atoms' spin on one Ti, it has 6 O at 1.89 to 2.10 Å, where Al had 6 O at 1.84 to 1.98 Å. At a charge of −1, with two unpaired electrons and 95% of the atoms' spin on one Ti, it has 6 O at 2.02 to 2.12 Å, where Al had 6 O at 1.84 to 1.98 Å. At a charge of −3, with two unpaired electrons and 91% of the atoms' spin on one Ti, it has 6 O at 2.08 to 2.25 Å, where Al had 6 O at 1.84 to 1.98 Å, and lies 0.4 Å off the site, and one O atom has moved 1.3 Å off its site.", "At a charge of −3, DD-RSH-CAM leaves a force of 1.0 eV/Å, net of any in the perfect cell, on an atom, so that state might gain up to some tenths of an eV by relaxing.", "In the study in r²SCAN, the last electron at a charge of −3 is bound hardly more deeply, if at all, than one that traps itself in the perfect crystal, which gains 0.67 eV with its self-interaction avoided. So it may belong or pass to the host, and that charge may not be stable. In our tests on nine oxides of Zn, Cd or main-group metals, DD-RSH-CAM's gap was always wider than the measured one, by 0.7 eV on average. So this gap may be too wide, and levels may lie nearer one edge or both than is given."]}, "run_times": {"this_property": ["Our DFT code, r²SCAN DFPT permittivity and Born charges with their ground state (19 atoms, 64 k-points, further k-points of its own for the field's response): 18 s on 16 vCPUs (AMD EPYC).", "Our DFT code, RPA@r²SCAN dielectric matrix at one q-point with its ground state (19 atoms, 3 k-points, 854 empty bands, 150 eV screening cutoff): 18 s on 16 vCPUs (AMD EPYC).", "Our DFT code, DD-RSH-CAM single point (19 atoms, 24 k-points): 47 s on 16 vCPUs (AMD EPYC).", "Our DFT code, DD-RSH-CAM's screened stand-in single point with band energies (19 atoms, 24 k-points, bands at 1 k-point): 66 s on 16 vCPUs (AMD EPYC).", "Our DFT code, r²SCAN single point (19 atoms, 64 k-points): 16 s on 4 vCPUs (AMD EPYC).", "Our DFT code, HSE06 single point with band energies (19 atoms, 24 k-points, bands at 1 k-point): 52 s on 16 vCPUs (AMD EPYC).", "Our DFT code, r²SCAN single point with band energies (19 atoms, 98 k-points, bands at 4 k-points): 20 s on 4 vCPUs (AMD EPYC).", "Our DFT code, r²SCAN DFPT Γ-point phonons, permittivity and Born charges with their ground state (19 atoms, 64 k-points, further k-points of its own for the field's response): 36 s on 16 vCPUs (AMD EPYC).", "pydefect, finite-size charge corrections, 32 runs: 2 to 5 s each on 4 vCPUs, summing to 87 s.", "Our DFT code, DD-RSH-CAM single point of a supercell, 6 runs (76 atoms, 1 k-point): from 5.5 min to 31 min (spin-polarised) on 4 vCPUs (Intel Xeon), summing to 1.8 h.", "Its runs, timed or not, include those on the perfect crystal, and the semilocal search for the defect's structures."]}}